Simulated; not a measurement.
{"formula": "Eu2B5O9Cl", "space_group": "Pnn2", "property": "refractive index and optical absorption", "method": {"name": "r²SCAN by independent particles, moved to HSE06's gap, without excitons, local fields, phonons or spin–orbit coupling", "program": "dft", "known_error": "We have no test on magnets, and in our tests on 54 other crystals with direct gaps over 1.2 eV, it missed the refractive index measured below the gap by 3% on average."}, "notes": ["The onsets share the error of HSE06's gap. In our tests on three rock-salt chalcogenides of divalent europium, HSE06's gap was 1 to 1.5 eV narrower than the measured one, and we have no test on its other compounds.", "The remaining notes are on the crystal's structure and ground state.", "r²SCAN can make the volume of a compound of divalent Eu 5% too small.", "r²SCAN puts europium's filled 4f states too high, so the real gap may be much wider than r²SCAN's.", "r²SCAN can choose the wrong magnetic order, or give one to a crystal that really has none."], "caution": "Some of these results are doubtful; see the notes after them.", "values": {"refractive_index_at_long_wavelengths": 1.67, "electronic_permittivity": 2.78, "refractive_index_at_589_nm": 1.69, "refractive_index_at_589_nm_by_polarisation": {"along a": 1.69, "along b": 1.7, "along c": 1.68}, "birefringence_at_long_wavelengths": 0.007, "birefringence_at_589_nm": 0.012, "abbe_number": 37, "onset_of_direct_absorption_at_1_per_μm_eV": 3.92, "onset_above_band_gap_eV": 0.57, "onset_of_direct_absorption_at_10_per_μm_eV": 4.14, "direct_absorption_at_589_nm_per_μm": 0, "efficiency_of_an_ideal_solar_cell_0.5_μm_thick_by_direct_absorption_percent": 0.3}, "structure": {"cell": {"a": 11.285, "b": 11.379, "c": 6.507}, "sites": [["Eu", "4c", 0.0496, 0.2475, 0], ["Eu", "4c", 0.2406, 0.4729, 0.3389], ["B", "4c", 0.001, 0.7464, 0.4689], ["B", "4c", 0.1744, 0.7265, 0.696], ["B", "4c", 0.1999, 0.8134, 0.344], ["B", "4c", 0.2204, 0.2074, 0.5274], ["B", "4c", 0.2328, 0.037, 0.3032], ["O", "4c", 0.0462, 0.7134, 0.6536], ["O", "4c", 0.0715, 0.79, 0.3163], ["O", "4c", 0.1167, 0.2686, 0.4264], ["O", "4c", 0.179, 0.7548, 0.9139], ["O", "4c", 0.2088, 0.0777, 0.495], ["O", "4c", 0.228, 0.2209, 0.7477], ["O", "4c", 0.2297, 0.9236, 0.2415], ["O", "4c", 0.2275, 0.8178, 0.5651], ["O", "4c", 0.2363, 0.6149, 0.649], ["Cl", "2a", 0, 0, 0.8934], ["Cl", "2b", 0, 0.5, 0.1437]], "relaxed_in": "r²SCAN", "starting_structure": "a measured one from the Crystallography Open Database"}, "ground_state": {"method": "r²SCAN", "program": "dft", "energy_above_hull_meV_per_atom": 0, "magnetic_order": "ferromagnetic"}, "notes_on_the_results": {"notes": ["Every transition is moved up by 2.25 eV, which makes the least direct gap 3.36 eV, as in HSE06. That is also its band gap, to within 0.02 eV.", "The transition across r²SCAN's least direct gap, at Γ, is forbidden or nearly so: its Kane energy 2|p|²/m is under 0.01 eV. No transition at that point up to 3.0 eV higher has a mean Kane energy of 1 eV.", "Direct absorption that is under 1 per μm, but can still matter in a thick piece, begins at the least direct gap of 3.36 eV.", "Some polarisation reaches 1 per μm at 3.86 eV, and at 3.97 eV all of them do, a spread of 0.11 eV. By axis, it is first reached at 3.86 eV along a, 3.95 eV along b and 3.97 eV along c.", "Up to 10 eV, the mean ε₂, smoothed by 0.1 eV, has peaks of 0.81 at 4.2 eV and 0.54 at 5.7 eV.", "The shift exceeds the gap that it corrects, so the strength of the absorption near the edge is uncertain. Where that absorption is strong, the index is uncertain too, even at long wavelengths. In a magnet one shift for all transitions is crude, and those within an ion's own shell, which colour many such crystals, are missing. r²SCAN misplaces the f levels of Eu, so the transitions from or to them are unreliable."]}, "run_times": {"this_property": ["HSE06 single point with band energies (68 atoms, 8 k-points, bands at 5 k-points, spin-polarised): 2.6 min on 32 vCPUs (AMD EPYC).", "r²SCAN single point with independent-particle optics (68 atoms, 54 k-points, 530 bands, k·p interpolation between the k-points, spin-polarised): 5.5 min on 16 vCPUs (AMD EPYC).", "r²SCAN single point with independent-particle optics (68 atoms, 54 k-points, 1 k-point for the optics, 180 empty bands, spin-polarised): 7.0 min on 16 vCPUs (AMD EPYC).", "Together these used 4.7 vCPU-hours."]}}